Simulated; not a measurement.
{"formula": "HfMoN2", "space_group": "Pnma", "property": "electric field gradients and quadrupole couplings", "method": {"name": "r²SCAN", "program": "dft", "known_error": "In our tests on 74 crystals, 83 quadrupole couplings of various elements lay typically 10% from the measured ones, and within 25% four times in five, though small ones can be far off."}, "notes": ["The gradients are for atoms at rest. Vzz is the tensor's principal value of largest size. A coupling is the size of eQVzz/h, for the isotope's tabulated quadrupole moment Q (Stone, IAEA, INDC(NDS)-0833, 2021). A site's number counts its element's sites in the structure's order.", "Spin–orbit coupling is left out, which can move the gradients at and beside Hf. In our tests it moved some heavy elements' by next to nothing, and Bi's in Bi₂Se₃ by over half."], "caution": "Some of these results are doubtful; see the notes after them.", "structure": {"cell": {"a": 5.481, "b": 3.025, "c": 10.459}, "sites": [["Hf", "4c", 0.0896, 0.25, 0.1521], ["Mo", "4c", 0.4297, 0.25, 0.9059], ["N", "4c", 0.1575, 0.25, 0.7564], ["N", "4c", 0.2809, 0.25, 0.5026]], "relaxed_in": "r²SCAN", "starting_structure": "a calculated one from the Alexandria database"}, "values": {"sites": {"Hf": {"Vzz_1e21_V_per_m2": 11.5, "asymmetry": 0.3, "isotope": "177Hf", "quadrupole_coupling_size_MHz": 937, "highest_NQR_line_MHz": 199}, "Mo": {"Vzz_1e21_V_per_m2": -3.67, "asymmetry": 0.86, "isotope": "95Mo", "quadrupole_coupling_size_MHz": 1.95, "highest_NQR_line_MHz": 0.528}, "N1": {"Vzz_1e21_V_per_m2": 1.72, "asymmetry": 0.4, "Vzz_axis": "towards a neighbouring Mo", "isotope": "14N", "quadrupole_coupling_size_MHz": 0.848, "highest_NQR_line_MHz": 0.72}, "N2": {"Vzz_1e21_V_per_m2": -0.89, "asymmetry": 0.92, "Vzz_axis": "at 83° to its shortest bond (to Mo)", "isotope": "14N", "quadrupole_coupling_size_MHz": 0.44, "highest_NQR_line_MHz": 0.43}}}, "ground_state": {"method": "r²SCAN", "program": "dft", "energy_above_hull_meV_per_atom": 15, "magnetic_order": "none"}, "notes_on_the_results": {"notes": ["By Löwdin's projections, N1's p orbital along the axis of Vzz holds 1.36 electrons, and the two across it 1.44 each on average; N2's p orbital along the axis of Vzz holds 1.42 electrons, and the two across it 1.39 each on average. These counts move charge from anions to cations, so they compare only between sites with like neighbours, and to about 0.03 electron. In our tests an imbalance of under 0.2 electron followed the gradient poorly.", "At Hf and Mo, a coarser mesh of k-points may change the gradient by up to a quarter, or by 0.04 × 10²¹ V/m² where it is small.", "Where the asymmetry is near 1, Vzz's sign and axis say little."]}, "run_times": {"this_property": ["r²SCAN single point with electric field gradients, 2 runs (16 atoms): 11 s (512 k-points) and 19 s (1,008 k-points) on 16 vCPUs (AMD EPYC).", "r²SCAN single point (16 atoms, 512 k-points): 17 s on 16 vCPUs (AMD EPYC).", "Together these used 13 vCPU-minutes."]}}